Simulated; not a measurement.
{"formula": "BiOCl", "space_group": "P4/nmm", "property": "the band gap as a Kohn–Sham gap plus an explicit derivative discontinuity", "method": {"name": "the GLLB-SC potential, starting from the crystal as relaxed in r²SCAN+rVV10", "program": "GPAW 26.7.0", "run_in": "GLLB-SC", "in_general": "Kuisma and colleagues' potential (2010) models exact exchange, and jumps when an electron is added. It runs self-consistently on the ground state's structure, in any antiferromagnetic order, without spin–orbit coupling. Against measured gaps (Tran and Blaha's list, 2017), at measured cells, ours err by 0.35 eV without bias for 29 common s–p semiconductors. They average 0.8 eV too high for 19 wide-gap insulators, and 0.9 too low for four copper(I) compounds. GPAW gives the levels and the discontinuity, and our own scripts find the band edges. Any check in JDFTx uses pseudopotentials from an atomic solver of our own, since it can't read GPAW's files."}, "structure": {"origin_choice": 2, "cell": {"a": 3.887, "c": 7.377}, "sites": [["Bi", "2c", 0.25, 0.25, 0.17], ["O", "2a", 0.75, 0.25, 0], ["Cl", "2c", 0.25, 0.25, 0.6492]], "relaxed_in": "r²SCAN+rVV10", "starting_structure": "a measured one from the Crystallography Open Database"}, "values": {"band_gap_in_GLLB-SC_in_eV": 4.55, "excess_of_the_least_direct_gap_over_the_band_gap_in_GLLB-SC_in_eV": 0.46}, "notes_on_the_results": {"notes": ["Band gap in GLLB-SC, by GPAW, on the structure that r²SCAN+rVV10 gave: 4.55 eV, indirect, from a point near k = (0.39, 0, 0.5) to Z. The least direct gap is 5.01 eV, at Z. Here k is in the reciprocal axes of the conventional cell.", "The Kohn–Sham levels lie 3.28 eV apart, and the derivative discontinuity raises the empty ones by 1.27 eV.", "Band gap in r²SCAN+rVV10 itself, by our DFT code in the ground state: 2.98 eV, indirect, from a point near k = (0.41, 0, 0.48) to Z."]}, "run_times": {"this_calculation": ["GPAW, GLLB-SC ground state and band-edge search (6 atoms, 72 k-points): 61 s on 16 vCPUs (AMD EPYC)."]}}